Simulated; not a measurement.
{"formula": "Ti4NiSi", "space_group": "P4/mcc", "property": "relaxed structure and formation energy", "method": {"name": "r²SCAN", "program": "dft", "known_error": "On alloys and other crystals with few anions or none in our tests, it missed measured formation enthalpies by 0.05 eV per atom and volumes by 1.5% on average. Its competing phases and elements may have used any of our builds. Put on one zero, their energies agreed within 0.13 meV per atom in nine of ten, but about one magnetic run in fifty ended in another state."}, "notes": ["A learned potential took the relaxation's first steps, and DFT finished it. No distortion of lower symmetry was looked for, except any that an order of spins or orbitals brings, so the crystal may be unstable against one.", "The hull is built from a list of measured and predicted phases of these elements, in the same method. Most of those were relaxed by a learned potential and then loosely by DFT, which in a few left the potential's cell as it was.", "In our tests the cohesive energies of 22 transition metals missed by 0.4 eV per atom on average, and a compound carries its elements' errors in proportion.", "The states at the Fermi level are averaged over about 0.1 eV.", "The formation energy is relative to ω-Ti (lower in r²SCAN than its usual form), ferromagnetic fcc Ni and diamond Si.", "Our list of phases has no other structure of this formula, so none was compared."], "caution": "Some of these results are doubtful; see the notes after them.", "structure": {"cell": {"a": 6.095, "c": 4.926}, "sites": [["Ti", "8m", 0.155, 0.3379, 0], ["Ni", "2a", 0, 0, 0.25], ["Si", "2c", 0.5, 0.5, 0.25]], "relaxed_in": "r²SCAN", "before_relaxation": {"source": "a calculated one from the Alexandria database", "space_group": "P4/mcc", "cell": {"a": 6.107, "c": 4.926}, "sites": [["Ti", "8m", 0.1523, 0.3395, 0], ["Ni", "2a", 0, 0, 0.25], ["Si", "2c", 0.5, 0.5, 0.25]]}}, "values": {"formation_energy_eV_per_atom": -0.465, "energy_above_hull_meV_per_atom": 32, "cohesive_energy_eV_per_atom": 5.14, "band_gap_eV": 0.0, "states_at_fermi_level_per_eV_per_atom": 0.8, "unenhanced_sommerfeld_coefficient_mJ_per_K2_per_mol_of_atoms": 1.89, "density_g_per_cm3": 5.05, "volume_Å3_per_atom": 15.25, "magnetic_order": "antiferromagnetic", "kind_of_order_is_decided_in_this_method": true, "net_moment_μB_per_formula_unit": 0.0, "dimensions_of_bonding": 3, "is_polar": false, "nearest_neighbours_Å": {"Ni–Ni": 2.46, "Si–Si": 2.46, "Ti–Ni": 2.58}, "neighbours": {"Ti": "2 Ni at 2.58 Å, 2 Si at 2.63 Å and 11 Ti at 2.73 to 3.29 Å", "Ni": "2 Ni at 2.46 Å and 8 Ti at 2.58 Å", "Si": "2 Si at 2.46 Å and 8 Ti at 2.63 Å"}, "lowest_mixture_of_other_formulas": [{"formula": "Ti2Ni", "space_group": "Fd-3m", "share_of_atoms": 0.5, "formation_energy_eV_per_atom": -0.28, "structure_is_from": "the Materials Project"}, {"formula": "Ti2Si", "space_group": "I4/mcm", "share_of_atoms": 0.5, "formation_energy_eV_per_atom": -0.714, "structure_is_by_analogy": true}], "energy_above_that_mixture_meV_per_atom": 32}, "notes_on_the_results": {"notes": ["The relaxed crystal is itself among the listed phases, one from Alexandria.", "DFT often gives a metal weak moments that the real one lacks, so this one's may not be real."]}, "run_times": {"relaxation_and_ground_state": ["The learned potential PET-OMat, first guess at the structure, which DFT may not use (12 atoms): 7 s on 4 vCPUs (Intel Xeon).", "r²SCAN single point, 8 runs (12 atoms): from 10 s (160 k-points, light settings) to 41 s (160 k-points, spin-polarised, light settings) on 4 vCPUs (AMD EPYC), summing to 3.4 min.", "r²SCAN single point, 4 runs (spin-polarised): from 10 s (24 atoms, 80 k-points, light settings) to 20 s (12 atoms, 448 k-points) on 16 vCPUs (AMD EPYC), summing to 67 s.", "r²SCAN relaxation, 3 runs (12 atoms, 200 k-points, spin-polarised): from 20 s to 24 s (both of those: 6 steps) on 16 vCPUs (AMD EPYC), summing to 65 s.", "r²SCAN single point with band energies (12 atoms, 448 k-points, bands at 226 k-points, spin-polarised): 34 s on 16 vCPUs (AMD EPYC).", "Together these used 58 vCPU-minutes."]}}